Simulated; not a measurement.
{"property": "adsorption energy", "adsorbate": "SiMe4", "adsorbate_name": "tetramethylsilane", "adsorbate_formula": "C4H12Si", "surface": "bare hexagonal La₂O₃(0001)", "series": ["Adsorption of trimethylsilyl compounds, Me3SiX, on bare hexagonal La₂O₃(0001), changing the group X", "Adsorption of the methylchlorosilanes on bare hexagonal La₂O₃(0001), changing the number of Cl", "Adsorption of the methylsilanes on bare hexagonal La₂O₃(0001), changing the number of methyl groups", "Adsorption of the compounds SiX4 on bare hexagonal La₂O₃(0001), changing the ligands", "Adsorption of SiMe4 on bare oxides, changing the oxide"], "definition": "The energy of the slab with one adsorbate, less those of the relaxed clean slab and the free adsorbate, so that a negative one means binding. It has no zero-point, thermal or spin–orbit term.", "method": "Plane-wave PAW DFT, with a dipole correction and Gaussian smearing of 0.01 eV, extrapolated to none. r²SCAN+rVV10 relaxed the slabs at a cutoff of 570 eV with the Γ point. rev-vdW-DF2, RPBE-D3, HSE06-D3 and ωB97M-V are self-consistent single points on those structures, at 510 eV (570 for ωB97M-V). D3 is the dftd3 library's, with zero damping for RPBE and Becke–Johnson damping for HSE06. The free adsorbate is in a box, at Γ, relaxed from a conformer that the learned potential OrbMol chose. The DFT code's cutoffs are the middle of a smooth edge, and its single points have its search for lower electronic states. The slab's runs have no spin, and that with the adsorbate was tested for a magnetic state.", "slab": "The slab was cut from the bulk crystal, with 2 layers of five planes, of which the lowest is held. Its back is bare and relaxed. Its cell has 54 O and 36 La, and one adsorbate on one side, which is 0.83 per nm².", "search": "The learned potential PET-MAD with D3 and another learned potential proposed poses from 240 starts and 48 further moves. DFT took a few steps in 10 trials, and went on to relax 4. The search was for the whole molecule, and didn't look for its reactions, whose products may lie much lower. Starts were put in contact, so a barrier may lie between the gas and a structure here.", "known_errors": "Against 25 measured energies of small molecules on bare MgO, TiO₂ and ZnO, r²SCAN+rVV10 passed our check. It missed them by 0.12 eV on average (20% of their mean), always binding too strongly, and changes between like cases by 0.08 eV (23%). The other methods' errors in the energies were 9% in rev-vdW-DF2, 17% in RPBE-D3, 24% in HSE06-D3 and 19% in ωB97M-V. None of those adsorbates had Si, so this case counts as unchecked. In 76 adsorptions of molecules on silicon and, less often, its oxide and nitride, mostly weak ones, the mean differences from our values corrected to CCSD(T) were 8% (0.05 eV) for r²SCAN+rVV10, 10% for rev-vdW-DF2, 12% for ωB97M-V, 15% for RPBE-D3 and 17% for HSE06-D3. In 70 random cases, two searches that were at least as thorough as this one differed by over 0.05 eV in five (by up to 1.2 eV, or about 50%), and in a sixth only one of them found a minimum with the molecule whole. So a lower structure is missed in a few per cent or more. In 25 cases, 1.3 to 2 times the area moved the energy by 0.02 eV on average (1%), and 0.19 at most. In 27 cases on nine crystalline faces, a slab half as thick again moved it by 0.01 eV on average (1%) and 0.08 at most, but on rutile TiO₂(110) the thickness moved it by up to 0.3 eV (12%).", "adsorption_energy_eV": {"r²SCAN+rVV10": -0.48, "rev-vdW-DF2": -0.38, "RPBE-D3": -0.43, "HSE06-D3": -0.68, "ωB97M-V": -0.5}, "agreement": "The 5 functionals agree on the sign. They span 0.30 eV, or 63% of r²SCAN+rVV10's value.", "in_r²SCAN+rVV10": {"geometry": {"about": "A bond here is a distance within 0.4 Å of the sum of two covalent radii, or 0.3 Å with H, and a partial one within about 0.7 Å.", "binding": "Its H is near enough to the surface's La for a long or partial bond.", "bonds_to_the_surface": {"adsorbate H (which had bonds to 1 C) to surface La (which had bonds to 6 O)": {"ang": [2.88], "bond_index_ICOBI": [0.02]}}, "height_of_its_lowest_C_over_the_outermost_O_ang": 2.77, "largest_move_in_the_slab_but_for_H_ang": {"O": 0.06}, "shortest_distance_to_its_periodic_images_ang": 6.89}, "parts_of_the_energy_eV": {"straining_the_slab": 0.01, "straining_the_adsorbate": 0.01, "joining_the_two_in_those_shapes": -0.5}, "rVV10's_term_within_the_whole_eV": -0.29, "bader_charges_e": {"net_on_the_adsorbate's_atoms": -0.01, "at_its_closest_bonds_before_and_after": {"adsorbate H (which had bonds to 1 C)": [0.0, 0.01], "surface La (which had bonds to 6 O)": [2.09, 2.08]}}, "dipole_of_the_free_adsorbate_debye": 0.0, "shift_of_the_vacuum_level_on_adsorption_eV": -0.19, "structure": {"about": "In Å, from the slab's nearest atom, with z along the outward normal.", "cell_ang": [[11.786, 0.0, 0.0], [-5.893, 10.207, 0.0], [0.0, 0.0, 31.0]], "adsorbate": ["Si 2.80 0.65 3.84", "C 2.11 -0.72 2.76", "H 1.33 -0.33 2.10", "H 1.66 -1.52 3.36", "H 2.92 -1.16 2.17", "C 1.40 1.46 4.79", "H 0.88 0.74 5.43", "H 1.76 2.27 5.43", "H 0.66 1.88 4.10", "C 4.05 -0.07 5.03", "H 3.59 -0.83 5.68", "H 4.48 0.70 5.68", "H 4.87 -0.55 4.49", "C 3.64 1.93 2.76", "H 2.91 2.41 2.10", "H 4.42 1.45 2.17", "H 4.11 2.72 3.36"], "nearest_atoms_of_the_slab": ["O 0.00 0.00 0.00", "O 1.96 3.40 0.00", "O 3.96 -0.02 -0.06", "La 3.94 2.27 -0.59", "La 1.97 -1.15 -0.59", "O 5.91 3.40 0.00", "O 1.97 -3.42 0.00", "La 0.00 2.26 -0.62", "La 5.92 -1.15 -0.63", "O 7.87 -0.01 0.01"]}}, "orbital_levels_from_the_vacuum_eV": {"about": "A thin slab's edges differ from a thick crystal's, and may be those of either face. An empty level within 1.2 eV of the vacuum is left out.", "r²SCAN+rVV10": {"clean_slab_over_the_whole_zone": {"highest_filled": -5.74, "lowest_empty": -1.34}, "free_adsorbate": {"highest_filled": -7.26}, "clean_slab_on_the_mesh": {"highest_filled": -5.81, "lowest_empty": -1.34}, "with_the_adsorbate_on_the_mesh": {"highest_filled": -5.62, "shares_of_those_on_the_adsorbate": [0.0]}}, "HSE06": {"clean_slab_over_the_whole_zone": {"highest_filled": -6.36}, "free_adsorbate": {"highest_filled": -7.92}, "clean_slab_on_the_mesh": {"highest_filled": -6.44}, "with_the_adsorbate_on_the_mesh": {"highest_filled": -6.27, "shares_of_those_on_the_adsorbate": [0.0]}}}, "runs_below": "They are those on the slab with its adsorbate, and any that ran out of memory. The references' had like inputs, and are left out with their warnings. The first steps were stopped after six on purpose, which the DFT code can call a failure.", "run_times": ["relaxations with a learned potential, and not DFT (107 atoms): 21 s on one shared H100.", "search for poses with the learned potential PET-MAD-S 1.6.0 and D3 (107 atoms): 1,769 s on 16 vCPUs (AMD EPYC).", "r²SCAN+rVV10 first steps from several poses in the DFT code, 3 runs (107 atoms): 441 to 851 s each on 8 vCPUs (AMD EPYC, Intel Xeon).", "r²SCAN+rVV10 relaxation, 4 runs (107 atoms): 57 to 423 s each on 8 vCPUs (Intel Xeon).", "r²SCAN+rVV10 single point, 2 runs (107 atoms): 205 to 474 s each on 8 vCPUs (Intel Xeon).", "rev-vdW-DF2 and RPBE single points (107 atoms): 61 s on 8 vCPUs (AMD EPYC).", "HSE06 single point (107 atoms): 368 s on 8 vCPUs (AMD EPYC).", "run in the DFT code that needed more memory: 484 s on 8 vCPUs (AMD EPYC).", "ωB97M-V single point (107 atoms): 752 s on 16 vCPUs (Intel Xeon)."]}